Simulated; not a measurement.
{"formula": "Hg2GeSe", "space_group": "Pmn2_1", "property": "Bader charges", "method": {"name": "r²SCAN+rVV10, with Bader's analysis of the density", "program": "our DFT code", "known_error": "In our tests on over 100 crystals, our DFT code's and VASP's mean charges of an element differed by 0.01 e in the median, and by about 0.3 e at most, in perchlorates, where our DFT code's match a calculation with all the electrons."}, "notes": ["A Bader charge is not an oxidation state: in a salt it's usually smaller, and in an alloy it also counts how the atoms share the space.", "Our own script averages the atoms' charges, and gives any maximum of the density on a bond between two like atoms of a non-metal or metalloid to those atoms.", "Electrons between the atoms, as in an electride, count as an atom's unless the density has a maximum there.", "The values leave out spin–orbit coupling."], "caution": "The crystal's structure or ground state is in some doubt; see the notes after the results.", "structure": {"cell": {"a": 3.783, "b": 11.922, "c": 4.417}, "sites": [["Hg", "2a", 0, 0.108, -0.0014], ["Hg", "2a", 0, 0.8507, 0], ["Ge", "2a", 0, 0.6113, 0.9465], ["Se", "2a", 0, 0.3923, 1.0578]], "relaxed_in": "r²SCAN+rVV10", "starting_structure": "a calculated one from the Alexandria database"}, "values": {"mean_charges_e": {"Hg": 0.0, "Ge": 0.65, "Se": -0.66}, "mean_basin_volumes_Å3": {"Hg": 26.3, "Ge": 19.2, "Se": 27.8}}, "ground_state": {"method": "r²SCAN+rVV10", "program": "our DFT code", "energy_above_hull_meV_per_atom": 42, "magnetic_order": "none"}, "notes_on_the_results": {"notes": ["The remaining notes are on the crystal's structure and ground state.", "The crystal's relaxation moved far from the starting structure."]}, "run_times": {"this_property": ["Our DFT code, r²SCAN+rVV10 single point with Bader charges (8 atoms, 432 k-points): 93 s on 4 vCPUs (Intel Xeon)."]}}